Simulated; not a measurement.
{"formula": "TiS2I2", "space_group": "C2/m", "property": "orbital make-up of the electronic states", "method": {"name": "r²SCAN+rVV10, with Löwdin's projections of the states", "program": "our DFT code", "known_error": "In our tests on 61 crystals, our DFT code and VASP agreed within 0.05 eV on a centre and 1 point on a share nine times in ten, but another choice of orbitals often changes a share by 10 to 60% of itself, and typically moves a centre by 0.1 eV, or by 0.3 for an early metal's d and 0.7 for a metal's p."}, "notes": ["Our DFT code projects the states on free atoms' orbitals, made orthogonal by Löwdin's method, and our own script averages over energy, so counts and shares are approximate.", "A shell's centre is the mean energy of the middle 80% of its filled states, over all its element's atoms, and its marks are the means around their 10% and 90% points. Its count includes its share of the bonds, so a formally empty shell has one too.", "Energies are from the valence-band top, and states are counted down to −17 eV. A shell may have gaps between its marks, so its centre is a mean and needn't be a level. Weight in a distant band can pull a mark far out, and the centre too.", "The shares of the highest filled and the lowest empty state are means over any states that are degenerate with them. Those within 0.3 eV can differ, since a flatter band nearby can outweigh that state.", "The rest of the states lies in shells that aren't named, such as most elements' outer s, or in no orbital, as between the atoms. Most metals' empty p shells aren't projected on, so their neighbours' counts and shares take in part of that weight.", "These states are calculated without spin–orbit coupling, which would split I 5p.", "The remaining notes are on the crystal's structure and ground state.", "With spin–orbit coupling a gap in r²SCAN+rVV10 is usually too narrow, so it needn't be nearer the real one than the gap without."], "caution": "The crystal's structure or ground state is in some doubt; see the notes after the results.", "values": {"filled_shells": {"Ti 3d": {"electrons_per_atom": 2.7, "centre_eV": null, "lower_mark_eV": null, "upper_mark_eV": -0.4}, "S 3p": {"electrons_per_atom": 4.2, "centre_eV": null, "lower_mark_eV": null, "upper_mark_eV": -0.8}, "I 5p": {"electrons_per_atom": 5.3, "centre_eV": -1.89, "lower_mark_eV": -3.8, "upper_mark_eV": -0.5}}, "shares_within_0.3_eV_of_the_valence_band_top_percent": {"I 5p": 61, "S 3p": 23, "Ti 3d": 14, "the rest": 1}, "shares_within_0.3_eV_of_the_conduction_band_bottom_percent": {"Ti 3d": 78, "I 5p": 11, "S 3p": 8, "the rest": 3}, "shares_of_the_highest_filled_state_percent": {"I 5p": 91, "S 3p": 7, "Ti 3d": 1, "the rest": 1}, "shares_of_the_lowest_empty_state_percent": {"Ti 3d": 81, "S 3p": 9, "I 5p": 6, "the rest": 4}}, "structure": {"cell": {"a": 7.108, "b": 11.816, "c": 7.342, "beta": 110.61}, "sites": [["Ti", "4g", 0, 0.1328, 0], ["S", "4i", 0.1159, 0, 0.2809], ["S", "4i", 0.2832, 0, 0.1065], ["I", "8j", 0.2564, 0.2991, 0.2394]], "relaxed_in": "r²SCAN+rVV10", "starting_structure": "a calculated one, made by putting other elements into a structure from the Materials Project or the Crystallography Open Database and relaxing it with the learned potential PET-OMat"}, "ground_state": {"method": "r²SCAN+rVV10", "program": "our DFT code", "energy_above_hull_meV_per_atom": 34, "magnetic_order": "none"}, "notes_on_the_results": {"notes": ["Part of Ti 3d lies far down, among the s bands, which pull its lower mark down to −7.1 eV, and can pull its centre too, which comes out at −2.17 eV, so neither is given as a value.", "Part of S 3p lies far down, among the s bands, which pull its lower mark down to −7.0 eV, and can pull its centre too, which comes out at −3.65 eV, so neither is given as a value.", "The remaining notes are on the crystal's structure and ground state.", "At its size, the gap in r²SCAN+rVV10 is typically 20 to 40% too narrow, by our tests, and can be under half the real one."]}, "run_times": {"this_property": ["Our DFT code, r²SCAN+rVV10 single point with density of states (10 atoms, 5×5×5 k-mesh, 800-point k-mesh for the density of states): 48 s on 16 vCPUs (Intel Xeon)."]}}